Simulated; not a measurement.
{"formula": "WIr3", "space_group": "P6_3/mmc", "property": "phonon-limited electrical resistivity", "method": {"name": "Harmonic phonons and their coupling to the electrons by linear response in r²SCAN, without spin–orbit coupling, and then the Boltzmann equation, whose result our own script scales to the converged plasma energy", "program": "dft", "known_error": "In our tests it gave 0.35 to 1.6 times the measured resistivities of 37 compounds, and typically 0.85 times."}, "notes": ["The mesh of phonons stands for a supercell 11 Å wide. The electrons' smearing of 0.4 eV, with which the phonons were calculated, can hide a weak charge-density wave. For the sums over the Fermi surface, the phonons and their coupling were interpolated onto a much denser mesh.", "The resistivity that is given without an axis is the inverse of the conductivity's mean over directions, the mean free path is a mean too, and the plasma energy a root mean square.", "Spin–orbit coupling is left out, which may matter with W and Ir.", "In our tests on 20 superconductors, λ in r²SCAN was typically 1.5 times the value inferred from experiment."], "caution": "Some of these results are doubtful; see the notes after them.", "values": {"resistivity_300K_microohm_cm": 18, "resistivity_by_axis_300K_microohm_cm": {"a": 19, "c": 16}, "resistivity_rise_300K_percent_per_K": 0.36, "resistivity_77K_microohm_cm": 2.6, "resistivity_of_8nm_wire_along_best_of_three_axes_300K_microohm_cm": 22, "current_weighted_mean_free_path_300K_nm": 6.8, "drude_lifetime_300K_fs": 11, "electronic_thermal_conductivity_by_wiedemann_franz_300K_W_per_m_K": 41, "plasma_energy_eV": 5.1, "plasma_energy_by_axis_eV": {"a": 4.8, "c": 5.5}, "root_mean_square_fermi_speed_1e6_m_per_s": 0.52, "states_of_both_spins_at_fermi_level_per_eV_per_atom": 0.52, "electron_phonon_coupling_lambda": 0.4, "transport_electron_phonon_coupling": 0.41, "phonon_energy_below_which_half_of_the_transport_coupling_lies_meV": 19, "phonon_energy_below_which_half_of_the_resistivity_at_77K_lies_meV": 18}, "structure": {"cell": {"a": 5.508, "c": 4.397}, "sites": [["W", "2c", "1/3", "2/3", 0.25], ["Ir", "6h", 0.8336, 0.6672, 0.25]], "relaxed_in": "r²SCAN", "starting_structure": "a measured one from the Crystallography Open Database"}, "ground_state": {"method": "r²SCAN", "program": "dft", "energy_above_hull_meV_per_atom": 0, "magnetic_order": "none"}, "notes_on_the_results": {"notes": ["In μΩ cm, the resistivity is 1207 times the transport coupling, λ_tr, over the square of the plasma energy in eV, times 0.96 for how fully 300 K excites the phonons, and times 0.98 for the rest: the current favours the states that scatter least, and the bands change within kT of the Fermi level. The rise with temperature and the value at 77 K are by Ziman's formula, which at 77 K lay 10 to 80% above the full Boltzmann equation in our tests.", "The wire is a square one along c, the best of three directions at right angles, whose walls scatter every electron diffusely. Wires in other directions may differ: in our two tests on cubic metals, they gave up to 7% more in NiAl, and about twice as much in ReO₃.", "The mean free path isn't scaled to the converged plasma energy, and its convergence with the mesh for the Fermi surface wasn't checked. With an eighth of the points on the mesh for the Fermi surface, the resistivity comes out 3% higher, and changes by up to 5% along single directions, and the wire's differs by 4%. That is usually mostly the coarser mesh's own error, and no error bar. The full mesh's density of states is within 3% of the converged one. The phonons' own mesh wasn't refined. At q = (0, 0, 0.5) and q = (0.5, 0, 0.5) in the reciprocal axes of the cell that is given, where a distortion would double the primitive cell, the phonons are merely interpolated, so an instability there could be missed."]}, "run_times": {"this_property": ["r²SCAN single point, 2 runs (8 atoms): 6 s (96 k-points) and 16 s (891 k-points) on 4 vCPUs (AMD EPYC).", "r²SCAN relaxation (8 atoms, 441 k-points, 3 steps): 12 s on 4 vCPUs (AMD EPYC).", "r²SCAN DFPT electron–phonon coupling with its ground state, Boltzmann resistivity and Eliashberg equations (8 atoms, 324 k-points, 12-point q-mesh, 6,144-point fine k- and q-mesh): 24 min on 60 vCPUs (Intel Xeon).", "Together these used 24 vCPU-hours."]}}